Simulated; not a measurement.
{"formula": "Tl4Nd3TmS8", "space_group": "R-3m", "property": "refractive index and optical absorption", "method": {"name": "r²SCAN+rVV10 by independent particles, moved to HSE06's gap, without excitons, local fields, phonons or spin–orbit coupling", "program": "our DFT code", "known_error": "We have no test with 4f electrons held in the core, and in our tests on 54 other crystals with direct gaps over 1.2 eV, it missed the refractive index measured below the gap by 3% on average."}, "notes": ["If p, d or f levels of Tl form a band edge, spin–orbit coupling mixes them, which can brighten a weak or forbidden transition, though not one that parity forbids, and can shrink the spread between polarisations. The 4f electrons of Nd and Tm are held in the core, so every transition from or to them is missing, and the real crystal can absorb light below these onsets.", "The onsets share the error of HSE06's gap. In our tests on six semiconductors with 4f electrons in the core, HSE06's gap was narrower than the measured one, mostly an edge of absorption, by 0.35 eV on average and by up to 0.6.", "Coordinates of k are in the reciprocal axes of the conventional cell.", "The remaining notes are on the crystal's structure and ground state.", "Nd and Tm are calculated as trivalent, with their 4f electrons held in the core, so those moments and levels are left out. Their PAW files are pslibrary's, regenerated with an added f projector that was set by agreement with VASP.", "Tm's empty 4f level may really lie below the conduction band, and narrow the gap.", "The gap in r²SCAN+rVV10 is typically 20 to 30% too narrow, by our tests.", "The ground state's values with spin–orbit coupling are our DFT code's without it, plus the changes that VASP finds in r²SCAN, since our DFT code can't add it with our PAW files that hold 4f electrons in the core."], "caution": "Some of these results are doubtful; see the notes after them.", "structure": {"cell": {"a": 8.182, "c": 22.32}, "sites": [["Tl", "3a", 0, 0, 0], ["Tl", "9e", 0.5, 0, 0], ["Nd", "9d", 0.5, 0, 0.5], ["Tm", "3b", 0, 0, 0.5], ["S", "6c", 0, 0, 0.2363], ["S", "18h", 0.1609, 0.8391, 0.5677]], "relaxed_in": "r²SCAN+rVV10", "starting_structure": "a calculated one from the Alexandria database"}, "values": {"refractive_index_at_long_wavelengths": 2.59, "electronic_permittivity": 6.7, "refractive_index_at_589_nm": 2.78, "refractive_index_at_589_nm_by_polarisation": {"across c": 2.76, "along c": 2.82}, "birefringence_at_long_wavelengths": 0.045, "birefringence_at_589_nm": 0.062, "abbe_number": null, "onset_of_direct_absorption_at_1_per_μm_eV": 2.96, "onset_above_band_gap_eV": 0.93, "onset_of_direct_absorption_at_10_per_μm_eV": 3.76, "direct_absorption_at_589_nm_per_μm": 0.014, "efficiency_of_an_ideal_solar_cell_0.5_μm_thick_by_direct_absorption_percent": 4.2}, "ground_state": {"method": "r²SCAN+rVV10", "program": "our DFT code", "energy_above_hull_meV_per_atom": 8, "magnetic_order_without_4f_moments": "none"}, "notes_on_the_results": {"notes": ["Every transition is moved up by 0.42 eV, which makes the least direct gap 2.09 eV, as in HSE06. The band gap in HSE06 is 2.02 eV, and without phonons nothing is absorbed between the two. The calculated cell is nearly 4 copies of a smaller one, whose bands it folds together, so the least direct gap here may be an indirect gap of that smaller cell.", "The transition across r²SCAN+rVV10's least direct gap, at the zone-boundary point k = (0, 0, 1.5) in this cell's folded zone, is weak: its Kane energy 2|p|²/m is 0.04 eV, as a mean over polarisations (0.00 across c and 0.11 along c). The first transition at that point whose mean Kane energy is 1 eV or more lies 0.82 eV higher.", "Direct absorption that is under 1 per μm, but can still matter in a thick piece, begins at the least direct gap of 2.09 eV.", "Some polarisation reaches 1 per μm at 2.91 eV, and at 3.18 eV all of them do, a spread of 0.27 eV. By axis, it is first reached at 3.18 eV across c and 2.91 eV along c.", "Up to 9 eV, the mean ε₂, smoothed by 0.1 eV, has a peak of 13 at 5.1 eV.", "Light of 589 nm lies above the direct gap, so the index there is the real part of a complex one, which we haven't tested and which can change fast with the wavelength. The mean index rises by 0.1664 from 656 to 486 nm, for an Abbe number of 10.7, which doesn't count, since the crystal absorbs at or near those wavelengths.", "Sunlight (AM1.5G) offers 14.1 mA/cm² above the band gap of 2.02 eV, of which a film 500 nm thick on a mirror, with no reflection at its front, absorbs 2.7 by direct transitions. With only the radiative loss of a perfect absorber with that gap, a film's efficiency would be 4.2%."]}, "run_times": {"this_property": ["Our DFT code, HSE06 single point with band energies (16 atoms, 25 k-points, bands at 3 k-points): 1.9 min on 16 vCPUs (Intel Xeon).", "Our DFT code, r²SCAN+rVV10 single point with independent-particle optics (16 atoms, 50 k-points, 170 bands, k·p interpolation between the k-points): 1.7 min on 4 vCPUs (Intel Xeon).", "Our DFT code, r²SCAN+rVV10 single point with independent-particle optics (16 atoms, 50 k-points, 1 k-point for the optics, 49 empty bands): 35 s on 4 vCPUs (Intel Xeon).", "Together these used 39 vCPU-minutes."]}}